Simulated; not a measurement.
{"formula": "NbFeSb", "space_group": "F-43m", "property": "point defect", "of": {"defect": "Te on Sb's site"}, "method": {"name": "r²SCAN supercell at one k-point, searched from several starting structures in PBEsol, corrected for its size, and set against HSE06's band edges", "program": "VASP 6.6.1, with our DFT code for the band edges and the permittivity, and pydefect 0.10.1 for the correction"}, "notes": ["Charges from +1 to −1 were calculated, in a supercell of 48 atoms whose images lie 10.3 Å apart. There, at one mean-value k-point, away from Γ, VASP relaxed ten defect structures with PBEsol, and then, with r²SCAN, the best at each charge that the defect held. A relaxation stops, often at its first step in the second functional, once it is predicted to gain under 4 meV more in the first or 8 meV in the second, and that gain is counted. One that runs out of steps may have up to 50 meV left. The size correction (after Kumagai and Oba) uses a static permittivity of 41.", "Only the nearest neighbours are listed, so longer bonds may be left out. HSE06 may make the gap of a non-magnetic compound of Fe far too wide, as it does pyrite's by over 1 eV, so levels may lie nearer one edge or both than is given. The edges' error also passes into the formation energies of charged states, and of those with a shallow or localised carrier."], "caution": "Some of these results are doubtful; see the notes after them.", "values": {"host_band_gap_eV": 1.26, "stable_charges": [1, 0], "transition_levels": [{"charges": "+1/0", "above_valence_band_eV": 1.26, "below_conduction_band_eV": 0.0, "kind": "shallow donor"}], "formation_energy_with_fermi_level_at_valence_band_top_eV": {"+1": -0.2, "0": 1.06}, "formation_energy_with_fermi_level_in_mid_gap_eV": 0.43, "growth_for_these_energies": {"favours_the_defect": "most", "chemical_potentials_from_elements_at_0_K_eV": {"Te": -0.65, "Sb": -0.33}, "in_equilibrium_with": ["elemental Fe", "solid FeNb₄Te₄ from the Materials Project"]}}, "structure": {"cell": {"a": 5.925}, "sites": [["Nb", "4a", 0, 0, 0], ["Fe", "4c", 0.25, 0.25, 0.25], ["Sb", "4b", 0.5, 0.5, 0.5]], "relaxed_in": "r²SCAN", "starting_structure": "a calculated one from the Materials Project"}, "ground_state": {"method": "r²SCAN", "program": "our DFT code", "energy_above_hull_meV_per_atom": 0, "magnetic_order": "none"}, "notes_on_the_results": {"notes": ["Aligned by the mean electrostatic potential, HSE06's valence-band top lies 0.39 eV below r²SCAN's, and its conduction-band bottom 0.14 eV above r²SCAN's, whose gap is 0.73 eV with the supercell's settings. These values leave out spin–orbit coupling, which hardly changes the ground state's gap. Unless it is said below, a deep level stays put while those edges move, so its depth changes by that edge's shift.", "The level (+1/0) is shallow: no deeper state of its electron was found by a search that began in PBEsol, and a hydrogen-like model with a calculated band mass of 0.33 free-electron masses binds it by under 0.01 eV.", "At a charge of +1, it has 4 Fe at 2.53 Å and 6 Nb at 2.98 Å, where Sb had 4 Fe at 2.57 Å and 6 Nb at 2.96 Å.", "This method can miss carriers that trap themselves on low-spin Co in its oxides, so it may miss one on Fe here, and a shallow level may in truth be deep. At a charge of −1 the extra electrons spread widely from each of the search's usual starting structures that settled in PBEsol, whose conduction band lies too low. So four distorted starting structures were relaxed again at a k-point where that band lies 0.50 eV higher. None gave a settled structure with those electrons localised in the gap. A DX centre isn't ruled out.", "With the Fermi level less than 0.20 eV above the valence-band top its energy is below zero, so it would form until it had pushed the Fermi level back.", "The remaining notes are on the crystal's structure and ground state.", "Without spin–orbit coupling, a narrow gap in r²SCAN of a compound of Sb, Te, Hg or Tl can be too wide as well as too narrow."], "on_the_method": {"known_error": "Twenty donors' levels were 0.15 eV from measured ones on average, but the seven deeper than 0.1 eV were 0.4 off and the worst 1.4; formation energies were 0.5 eV off for Schottky and Frenkel pairs, nearly all in halides, and a like calculation of neutral oxygen vacancies was 0.8 eV off."}}, "run_times": {"this_property": ["Our DFT code, r²SCAN single point (3 atoms, 6×6×6 k-mesh): 4 s on 4 vCPUs (AMD EPYC).", "Our DFT code, HSE06 single point with band energies (3 atoms, 7×7×7 k-mesh, bands at 4 k-points): 35 s on 16 vCPUs (AMD EPYC).", "Our DFT code, r²SCAN single point with band energies (3 atoms, 7×7×7 k-mesh, bands at 4 k-points): 4 s on 4 vCPUs (AMD EPYC).", "Our DFT code, r²SCAN DFPT Γ-point phonons, permittivity and Born charges with their ground state (3 atoms, 432 k-points, further k-points of its own for the field's response): 15 s on 4 vCPUs (AMD EPYC).", "pydefect, finite-size charge corrections, 9 runs: 2 s each on 4 vCPUs (AMD EPYC), summing to 18 s.", "Its runs, timed or not, include those on the perfect crystal, and any on an element, but not those behind its hull of competing phases."]}}